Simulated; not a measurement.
{"formula": "AgMgF3", "space_group": "R-3c", "property": "orbital make-up of the electronic states", "method": {"name": "r²SCAN, with Löwdin's projections of the states", "program": "our DFT code", "known_error": "In our tests on 61 crystals, our DFT code and VASP agreed within 0.05 eV on a centre and 1 point on a share nine times in ten, but another choice of orbitals often changes a share by 10 to 60% of itself, and typically moves a centre by 0.1 eV, or by 0.3 for an early metal's d and 0.7 for a metal's p."}, "notes": ["Our DFT code projects the states on free atoms' orbitals, made orthogonal by Löwdin's method, and our own script averages over energy, so counts and shares are approximate.", "A shell's centre is the mean energy of the middle 80% of its filled states, over all its element's atoms, and its marks are the means around their 10% and 90% points. Its count includes its share of the bonds, so a formally empty shell has one too.", "What a shell has below the lowest energy that is counted, as in the 2s bands of N, O and F, is left out, so its count can be short.", "Energies are from the valence-band top, and states are counted down to −12 eV. A shell may have gaps between its marks, so its centre is a mean and needn't be a level. Weight in a distant band can pull a mark far out, and the centre too.", "The shares of the highest filled and the lowest empty state are means over any states that are degenerate with them. Those within 0.3 eV can differ, since a flatter band nearby can outweigh that state.", "The remaining notes are on the crystal's structure and ground state.", "r²SCAN puts Cu's and Ag's filled d levels too high, so such a compound's gap is typically 1 to 2 eV too narrow, and can close."], "caution": "Some of these results are doubtful; see the notes after them.", "values": {"filled_shells": {"Ag 4d": {"electrons_per_atom": 10.0, "centre_eV": -0.42, "lower_mark_eV": -2.1, "upper_mark_eV": -0.1}, "F 2p": {"electrons_per_atom": 5.8, "centre_eV": -3.51, "lower_mark_eV": -4.8, "upper_mark_eV": -2.0}}, "shares_within_0.3_eV_of_the_valence_band_top_percent": {"Ag 4d": 84, "F 2p": 15, "the rest": 1}, "shares_within_0.3_eV_of_the_conduction_band_bottom_percent": {"F 2p": 3, "the rest": 96}, "shares_of_the_highest_filled_state_percent": {"Ag 4d": 81, "F 2p": 19}, "shares_of_the_lowest_empty_state_percent": {"F 2p": 1, "the rest": 98}}, "structure": {"cell": {"a": 5.527, "c": 13.507}, "sites": [["Ag", "6a", 0, 0, 0.25], ["Mg", "6b", 0, 0, 0], ["F", "18e", 0.4398, 0, 0.25]], "relaxed_in": "r²SCAN", "starting_structure": "a calculated one from the Materials Project"}, "ground_state": {"method": "r²SCAN", "program": "our DFT code", "energy_above_hull_meV_per_atom": 0, "magnetic_order": "none"}, "notes_on_the_results": {"notes": ["The rest of the states lies in shells that aren't named, such as most elements' outer s, or in no orbital, as between the atoms. At the conduction-band bottom it is so large that the named shells are a poor description. Most metals' empty p shells aren't projected on, so their neighbours' counts and shares take in part of that weight.", "The remaining notes are on the crystal's structure and ground state.", "Learned potentials relaxed some other structures of this formula and put them higher, and DFT didn't calculate them, so one may still be lower."]}, "run_times": {"this_property": ["Our DFT code, r²SCAN single point with density of states (10 atoms, 6×6×6 k-mesh, 12×12×12 k-mesh for the density of states): 9 s on 16 vCPUs (AMD EPYC)."]}}